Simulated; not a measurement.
{"film": "Ti5Si3", "face": "Ti₅Si₃(0001)", "precursor": "Ti(CH3)Cl3", "co_reactants": ["SiH2Cl2"], "about": "A calculated cycle of thermal atomic layer deposition (ALD), in growth on one face of the film itself, so it says nothing of nucleation on another material. Its values are calculated, and use a measurement only where they say so. The precursor and the process may never have been tried, and volatility wasn't calculated. * marks an adsorbed species, (g) a gas and (s) a solid. Formulas show which atoms are joined, and no multiple bonds.", "caveat": "In rev-vdW-DF2's tests of this slab with Cl, CO and an adatom, a finer k-mesh than the energies' moved an energy of adsorption by up to 0.005 eV (0.2%), and more held layers by 0.08 eV (3.8%), where the percentages are of those energies' mean size. The moments lie in the slab's held underside, and the calculated crystal has none. They vary by a few μB a cell with the method and the k-mesh, at little cost in energy. r²SCAN+rVV10 would make the clean slab a stronger magnet, and 10 meV an atom lower than without spin, but that state isn't used.", "series": ["Thermal ALD on Ti₅Si₃(0001) with SiH2Cl2, in which the metal's precursor changes", "Thermal ALD on Ti₅Si₃(0001) from Ti(CH3)Cl3, in which the co-reactant changes", "Thermal ALD from Ti(CH3)Cl3 and SiH2Cl2, in which the film or its face changes"], "conditions": "Ti(CH3)Cl3 at 10 Pa for 2 s, then SiH2Cl2 at 100 Pa for 10 s, each followed by 5 s in vacuum.", "method": {"slab": "The slab was cut from the crystal at rev-vdW-DF2's lattice (a = 7.444, c = 5.105 Å), and is 7.7 Å thick, with its lowest 53% of atoms held and Si and Ti outermost. In rev-vdW-DF2 it had the lowest surface energy of 13 endings of 3 low-index faces that aren't polar, each in its smallest cell, at chemical potentials midway between those of the film's equilibria with its two neighbouring solids. It's a magnet in rev-vdW-DF2, with up to 0.3 μB on an atom, and the learned potentials that proposed its structures take no spin.", "dft": "Plane-wave PAW DFT in our DFT code. Each adsorbed fragment and each step was calculated alone on a slab about 11 to 14 Å wide. Learned potentials proposed poses and paths, and rev-vdW-DF2 gave the structures and the adsorbates' harmonic vibrations. r²SCAN+rVV10, optB88-vdW and RPBE are single points on those. optB88-vdW is close kin to rev-vdW-DF2, so their agreement shows little. RPBE has no dispersion, and can leave a molecule unbound on those structures, which acts as a false barrier to its landing, so its kinetics means little for bulky precursors. r²SCAN+rVV10 would make this slab a magnet, so for states with a moment it ran without spin, and rev-vdW-DF2's change with spin was added. ", "network": "The steps were listed by rule: the loss of each ligand, the scissions of small fragments, chosen transfers of H and of ligands, and the ways to volatile products. A step outside that list may be faster. A metal complex or silane that any of our cycles doses is taken only in the pose in which it lands, even where a step makes it on the face. Some have a form that is lower by 0.2 to about 2 eV, so such a step can be far too slow. No step here joins C* to C2*, which can matter. ", "rates": "Harmonic transition-state theory, on the adsorbates' own modes less a saddle's lowest, with those under 50 cm⁻¹ raised to that, and ideal gases with their full entropy. There's no tunnelling, and equivalent paths count once. Diffusion and a molecule's landing in its adsorbed state are assumed to have no barrier. An atom joins or leaves a solid, with no barrier, as a bare adatom. On a flat face a lone one usually lies well above the solid, so the last ligand may leave more easily at a real step or island. A metal atom can also do so with one of the face's O, as at a kink, and in a further run with one halogen. Either can give etching, which may or may not be real. Where DFT's layers of a compound film's own elements, or of Al or Zn, gather into islands, atoms also pass straight between those and the solids, which can speed etching as well as growth, though a step's values are a lone adatom's. Other atoms first have to leave theirs.", "simulation": "Our own mean-field rate equations, with 15 sites a nm² and nothing fitted to measurements, ran from the clean face for up to 100 cycles. Residues can go on building up for thousands, so even a growth that isn't marked as still changing may later fall, or stop. By-products never return, one with a metal, Si or B but no C or H leaves no faster than its vapour pressure in that functional allows (where it isn't also a reactant, and the calculated solids and 100 Pa of O2 can make it up; RPBE's is often many powers of ten above the others', and can give false etching), and the face keeps its structure. In a cycle, residues stay on top and block the face, and a solid that their chemical potentials favour is only noted. The precursor was also run by itself, on the steps that all its cycles on this face share, and once more with its metal's carbides, nitrides, oxides and phosphides free to grow and one atomic layer of the film within reach. Any carbon of its own can also become graphite, with no barrier, in a third such run, and in no other. In those three its own O, and its N except on a nitride, are crowded as its other fragments are. No other solid has a surface of its own, so the model can miss the growth of an oxide that ends a real window. The cycles ended sooner only where they repeated exactly, or were very slow to integrate. Any others are marked as still changing if their deposit varied by over 5% plus 0.005 atoms a nm² in the last 30, unless they swing. A swing's mean can depend on the time steps. The metal and each calculated compound of the film's two elements can grow, with no barrier to nucleation or to mixing, though a bare metal atom reaches a compound only through its pure solid, and one atomic layer of the earlier film can react in each cycle, or in the whole of a reactant's run by itself. Many windows rest on that depth. Si or B that nothing takes up stays adsorbed, so its dose limits itself by assumption. Bare foreign adatoms that are under 1e-20 a site name no solid, unless the face also holds islands of them, or bare carbon chains.", "crowding": "A fragment's binding weakens as in DFT's layers of it, or of one with the same two or more atoms other than H, and steeply beyond the densest, which a small cell can make too sharp for a large ligand. Any other, and NH3, is raised by the layer's spreading pressure times its van der Waals footprint, and if it's volatile by at most its binding. Any attraction in DFT's layers is left out, unless single atoms gather into islands. A gas with a calculated vapour pressure counts as volatile above 1e-4 Pa, a sharp switch that can itself start or stop the growth. Only this cycle's own layers lend their curves, so another cycle on this face may crowd the same fragment differently. A molecule that may lie on top of the layer takes almost no room, so one that evaporates slowly can pile up past a layer. A metal complex's saddle is raised as its reactants are, and any other by the mean of its two sides. There are no hydrogen bonds between unlike species, so NH3 and H2O are hindered too much. In 5678 of our rev-vdW-DF2 calculations of a fragment or a saddle in a layer of another, made after this rule was chosen, the mean rise was 0.52 eV, and 0.80 eV by this rule, whose mean error was 0.50 eV (77% of the rises' mean size). 40% of those layers were of O, CO, Cl or F, and 75% on pure metals. A full layer can jam, since a step's products need their whole size in it, which can give a false lack of growth. Growth can be very sensitive to those sizes: making one residue 7% smaller cut one cycle's a hundredfold, and giving fragments that differ only in H their own sizes, in place of one, moved some onsets by over 200 K, in several functionals alike. The model also assumes that H crowds only H, that bare metal atoms crowd only each other, that a co-reactant's own O, N, halogen, Si, B, Al or Zn species crowd only each other (but for O beside a halide or oxide precursor), and that all the rest crowd each other. In DFT's layers those groups do crowd each other. The assumption stands in for a real layer's defects and for reactions on top of it, so the groups' amounts can add up to more than a real face holds. One further run has a single group."}, "checks_against_measurements": ["This model missed our pass mark against published processes (70% of each outcome right, and temperatures within 50 K, better than guessing their median and 75% in order). So did an earlier version, whose cases guided its changes. It ran at its own doses, on flat faces, and is fitted to no case, but wasn't built blind to any. Growth counted, self-limited or not, at any temperature that the paper tried, unless one foreign solid stayed favoured. The figures are rev-vdW-DF2's. Its new cases are too few for a pass. Of 6 processes that grew the metal, it grew it in 3, but all of those are just old cases with one more dose. In 6 that grew an oxide or a nitride, it grew no metal, but nothing else either. For 7 precursors, its temperatures of decomposition were a mean 219 K from the published ones (42% of the absolute temperature; +162 K with its sign), or 120 K (23%; +40 K) if their carbon can become graphite, against 85 K for guessing their median. Many of the published ones are only upper bounds, and one is disputed. On the old cases, which are no test of the changes, it grew the metal in 19 of the 24 that did (RPBE in 4, and rev-vdW-DF2 in 2 if every adsorbate crowds every other), and wrongly in 3 of the 11 that didn't. It was off by 78 K (16%; +58 K) in 18 lowest reported temperatures of growth, against 47 K for guessing, and by 267 K (50%; +255 K) in 8 of decomposition, or 126 K (24%; +37 K) with graphite, against 86 K. Temperatures outside 50 to 650 °C count as those ends, and without graphite 9 of the 15 precursors didn't decompose below 650 °C. Most of the processes that grew the metal burn the ligands of Ru, Rh or Ir, and none confirms the model's growth from a chloride, or of a silicide or an aluminide.", "The model also missed our pass mark on published processes for Co, Cu, Ni, Pt, W and four nitrides, with no silicide or aluminide among them. They were listed beforehand, but the model was then changed after runs on closely related cycles, and a few weren't calculated. In rev-vdW-DF2 it grew the metal in 13 of 15 that did (7 if every adsorbate crowds every other, and 4 in RPBE), though two of those were only a Cu precursor's own decomposition. The count stayed at 13 until more of nitrogen's steps were added, which made it 14, but that came after these results had been seen, so the gain is no test. It grew the metal in just 2 of 12 more that had been set aside as poorer tests. It grew a conducting nitride in 2 of 10 that did, and only from 450 °C. Of 28 that gave an oxide, another nitride or nothing, it wrongly grew the conductor in 11 (4 with that crowding), and nothing in 14. With O₂ or O₃ as the only co-reactant, all 12 processes of Co, Cu, Ni and W really gave oxides, but it gave the metal in 7. It was off by a mean 122 K (23% of the absolute temperature; +89 K with its sign) in 11 lowest reported temperatures of growth, most of all on the nitrides, against 79 K for guessing their median. In 11 temperatures of decomposition, many only bounds and none on Cu or Ni, it was off by 264 K (51%; +264 K), or 135 K (26%; +84 K) with graphite, against 66 K. Those figures count as 650 °C the 2 that didn't grow below that, and the 7 that didn't decompose (1 with graphite).", "Against the tabulated enthalpies of 26 whole reactions of 12 precursors (halides, carbonyls and RuO₄), for each molecule of precursor, the mean absolute error was 1.57 eV (47% of the mean size) in rev-vdW-DF2, 1.59 (47%) in r²SCAN+rVV10, 1.94 (57%) in optB88-vdW and 1.76 (52%) in RPBE. Every one was too far uphill in every method, so the methods' spread doesn't show this error. VASP repeated three of them in all but RPBE, and was a further 0.05 to 0.36 eV uphill (2% to 13% of the error). In rev-vdW-DF2, 93 differences between them of over 0.3 eV (5.1 on average) were 15% off, and 95% had the right sign. So rev-vdW-DF2 missed our pass mark (0.5 eV and 15%). For 3 that burn two precursors' ligands, the mean absolute error was 5.53 eV (8.9% of the mean size) in rev-vdW-DF2, 4.46 (7.1%) in r²SCAN+rVV10, 5.67 (9.1%) in optB88-vdW and 4.88 (7.8%) in RPBE. So rev-vdW-DF2 missed our pass mark (the same).", "Against 15 barriers of small molecules on Ru, Rh, Ir and NiAl, derived from measurements (three are those of functionals that match molecular beams, one of them RPBE), the mean absolute error was 0.41 eV (46% of the mean size) in rev-vdW-DF2, 0.50 (55%) in r²SCAN+rVV10, 0.35 (39%) in optB88-vdW and 0.16 (18%) in RPBE. On average rev-vdW-DF2 put the 7 from the gas 0.56 eV (77%) too low, the 5 splittings on the surface 0.29 eV (31%) too low and the 3 recombinations 0.28 eV (22%) too high. In rev-vdW-DF2, 29 differences between them of over 0.2 eV (0.87 on average) were 58% off, and 86% had the right sign. So rev-vdW-DF2 missed our pass mark (0.2 eV and 25%, with differences under 50% off and 85% right in sign). RPBE met it. Trends between faces are barely tested. No measured case had a halogen, a precursor or a large ligand, or was on Mo or a silicide.", "Against 9 binding energies of H, O and small molecules on Ru, Rh and Ir, derived from measurements, the mean absolute error was 0.33 eV (29% of the mean size) in rev-vdW-DF2, 0.49 (43%) in r²SCAN+rVV10, 0.33 (29%) in optB88-vdW and 0.29 (25%) in RPBE. In rev-vdW-DF2, all of them were too strong. RPBE's error is mostly that of NH₃ and two alkanes, which it binds too weakly or not at all. In rev-vdW-DF2, 7 differences between them of over 0.2 eV (0.61 on average) were 25% off, and 100% had the right sign. So rev-vdW-DF2 missed our pass mark (0.2 eV and 25%, with differences under 50% off and 85% right in sign). Trends between faces are barely tested. No measured case had a halogen, a precursor or a large ligand, or was on Mo or a compound."], "this_network": {"fragments": 54, "steps": {"with a saddle": 71, "with no saddle on their lowest proposed path": 10, "with an estimated top": 4, "dropped, since a fragment of theirs falls apart by itself": 1}, "layers": 12}, "how_steps_are_given": "Each functional's list is the reaction energy and the barrier (electronic, in eV), and log10 of the rate constant per second at 200, 300 and 400 °C. All are for the bare face, and count from reactants that lie apart, so crowding changes them. A rate is the constant times each reactant's coverage, and a landing's is for one site at its dose's pressure. The bonds and the prefactor are rev-vdW-DF2's, and the prefactor goes with the electronic barrier at 300 °C. The lists of fastest steps rank only scissions, chosen transfers and desorption, and not additions or most other reverse steps, which may be faster.", "cycle": {"simulation": "rev-vdW-DF2's at 400 °C", "outcome": "no growth of Ti5Si3, with solid TiC favoured", "route": "A closed route for one unit of film, which doesn't run at any useful rate. It's pieced together from the commonest steps in any of that simulation's cycles, with a preference for taking up a co-reactant and for ordinary by-products.", "net": {"reaction": "5 Ti(CH3)Cl3(g) + 24 SiH2Cl2(g) → Ti5Si3(s) + 21 SiHCl3(g) + 5/2 C2H4(g) + 16 H2(g)", "electronic energy, and free energy at 200, 300 and 400 °C with each gas at 1 bar, in eV": {"rev-vdW-DF2": [1.1, -3.47, -4.24, -5.05], "r²SCAN+rVV10": [1.78, -2.78, -3.56, -4.37], "optB88-vdW": [2.44, -2.13, -2.9, -3.71], "RPBE": [3.36, -1.21, -1.98, -2.79]}, "agreement": "The functionals agree on the sign at 300 °C, where they differ by up to 2.26 eV, or 71% of its mean size.", "by_other_methods": {"about": "Enthalpy at 298 K, partly from measurement. The gases and the solid's free atoms are in each method, in Gaussians, with rev-vdW-DF2's vibrations. The atoms condense by their elements' measured enthalpies of sublimation (CRC Handbook, 2000), and a compound forms from its elements in rev-vdW-DF2. It has no spin–orbit coupling, whose lowering of a heavy atom would put deposition further downhill. No rate or simulation uses it. Against the tabulated enthalpies of 12 reductions of gaseous halides and oxides by H₂, the mean absolute error was 0.46 eV (20% of the mean size) in ωB97M-V, 0.55 (23%) in ωB97M(2) and 0.35 (15%) in CCSD(T). So ωB97M-V missed our pass mark (0.5 eV and 15%). On the 26 reactions by which the slabs' methods were checked, the mean absolute error was 0.72 eV (21% of the mean size) in ωB97M-V, 0.85 (25%) in ωB97M(2) and 0.32 (9.4%) in CCSD(T). On the 3 that burn ligands, the mean absolute error was 1.68 eV (2.7% of the mean size) in ωB97M-V, 1.68 (2.7%) in ωB97M(2) and 0.32 (2.1%) in CCSD(T) (on the 1 that gave a value). No scored case had Rh or Ir.", "enthalpy_at_25_°C_eV": {"CCSD(T)": -1.45, "ωB97M-V": -3.68, "ωB97M(2)": -1.91}}}, "doses": [{"dose": "Ti(CH3)Cl3", "sum": "105/4 TiSi(s) + 5 Ti(CH3)Cl3(g) → 25/4 Ti5Si3(s) + 5/2 C2H4(g) + 15/2 SiCl2* + 5 H*", "steps": [{"step": "Ti(CH3)Cl3(g) → Ti(CH3)Cl3*", "times": "5", "rev-vdW-DF2": [-2.87, 0.0, 3.8, 3.8, 3.7], "r²SCAN+rVV10": [-3.0, 0.0, 3.8, 3.8, 3.7], "optB88-vdW": [-2.83, 0.0, 3.8, 3.8, 3.7], "RPBE": [-1.39, 0.0, 3.8, 3.8, 3.7]}, {"step": "Ti(CH3)Cl3* → Ti(CH2)Cl3* + H*", "times": "5", "rev-vdW-DF2": [-1.27, 0.4, 9.8, 10.2, 10.5], "r²SCAN+rVV10": [-1.3, 0.48, 9.0, 9.5, 9.9], "optB88-vdW": [-1.22, 0.49, 8.9, 9.5, 9.9], "RPBE": [-0.76, 0.86, 4.9, 6.2, 7.1], "bonds_at_the_saddle": "C–H 1.56 Å", "log10_prefactor": 13.8}, {"step": "Ti(CH2)Cl3* → TiCl3* + CH2*", "times": "5", "rev-vdW-DF2": [-1.33, 0.14, 11.7, 12.0, 12.2], "r²SCAN+rVV10": [-1.39, 0.16, 11.5, 11.9, 12.1], "optB88-vdW": [-1.25, 0.11, 12.0, 12.3, 12.5], "RPBE": [-1.37, 0.0, 13.0, 13.1, 13.1], "bonds_at_the_saddle": "Ti–C 2.77 Å", "log10_prefactor": 13.3}, {"step": "TiCl3* → TiCl2* + Cl*", "times": "5", "rev-vdW-DF2": [-0.57, 0.37, 8.7, 9.4, 9.8], "r²SCAN+rVV10": [-0.56, 0.42, 8.2, 8.9, 9.5], "optB88-vdW": [-0.53, 0.37, 8.7, 9.4, 9.8], "RPBE": [-0.45, 0.43, 8.0, 8.8, 9.4], "bonds_at_the_saddle": "Ti–Cl 2.91 Å", "log10_prefactor": 12.6}, {"step": "TiCl2* → TiCl* + Cl*", "times": "5", "rev-vdW-DF2": [-0.51, 0.35, 9.0, 9.6, 10.1], "r²SCAN+rVV10": [-0.51, 0.39, 8.6, 9.3, 9.8], "optB88-vdW": [-0.47, 0.33, 9.1, 9.7, 10.2], "RPBE": [-0.37, 0.38, 8.7, 9.4, 9.8], "bonds_at_the_saddle": "Ti–Cl 2.83 Å", "log10_prefactor": 12.7}, {"step": "TiCl* → Ti* + Cl*", "times": "5", "rev-vdW-DF2": [-0.4, 0.46, 7.8, 8.6, 9.2], "r²SCAN+rVV10": [-0.39, 0.51, 7.3, 8.2, 8.9], "optB88-vdW": [-0.36, 0.46, 7.8, 8.6, 9.2], "RPBE": [-0.2, 0.54, 7.0, 8.0, 8.7], "bonds_at_the_saddle": "Ti–Cl 2.94 Å", "log10_prefactor": 12.7}, {"step": "5/2 TiSi(s) → 1/2 Ti5Si3(s) + Si*", "times": "21/2", "reaction_energy_eV": {"rev-vdW-DF2": 0.51, "r²SCAN+rVV10": 0.6, "optB88-vdW": 0.47, "RPBE": 0.6}}, {"step": "2 CH2* → C2H4*", "times": "5/2", "rev-vdW-DF2": [0.51, 1.75, -7.0, -3.7, -1.3], "r²SCAN+rVV10": [0.52, 1.85, -8.0, -4.5, -2.1], "optB88-vdW": [0.42, 1.67, -6.2, -3.0, -0.8], "RPBE": [0.17, 1.54, -4.8, -1.8, 0.2], "bonds_at_the_saddle": "C–C 2.28 Å", "log10_prefactor": 11.7}, {"step": "C2H4* → C2H4(g)", "times": "5/2", "rev-vdW-DF2": [1.95, 1.95, -3.6, 0.0, 2.5], "r²SCAN+rVV10": [2.11, 2.11, -5.4, -1.5, 1.2], "optB88-vdW": [1.86, 1.86, -2.7, 0.7, 3.1], "RPBE": [1.07, 1.07, 5.8, 7.7, 9.1], "log10_prefactor": 17.1}, {"step": "Ti* → Ti(s)", "times": "5", "reaction_energy_eV": {"rev-vdW-DF2": 0.0, "r²SCAN+rVV10": -0.03, "optB88-vdW": -0.03, "RPBE": 0.03}}, {"step": "5/4 Ti(s) + Si* → 1/4 Ti5Si4(s)", "times": "4", "reaction_energy_eV": {"rev-vdW-DF2": -1.54, "r²SCAN+rVV10": -1.71, "optB88-vdW": -1.47, "RPBE": -1.63}}, {"step": "Ti5Si4(s) → Ti5Si3(s) + Si*", "reaction_energy_eV": {"rev-vdW-DF2": 0.73, "r²SCAN+rVV10": 0.78, "optB88-vdW": 0.71, "RPBE": 0.79}}, {"step": "Cl* + Si* → SiCl*", "times": "15/2", "rev-vdW-DF2": [1.47, 1.53, -2.9, -0.1, 1.9], "r²SCAN+rVV10": [1.6, 1.68, -4.5, -1.4, 0.8], "optB88-vdW": [1.46, 1.49, -2.5, 0.3, 2.2], "RPBE": [1.27, 1.33, -0.8, 1.6, 3.4], "bonds_at_the_saddle": "Si–Cl 2.59 Å", "log10_prefactor": 13.3}, {"step": "SiCl* + Cl* → SiCl2*", "times": "15/2", "rev-vdW-DF2": [0.86, 1.5, -3.2, -0.4, 1.5], "r²SCAN+rVV10": [0.87, 1.5, -3.3, -0.5, 1.5], "optB88-vdW": [0.82, 1.42, -2.3, 0.3, 2.1], "RPBE": [0.66, 1.11, 0.9, 3.0, 4.5], "bonds_at_the_saddle": "Si–Cl 3.13 Å", "log10_prefactor": 12.7}]}, {"dose": "SiH2Cl2", "sum": "21/4 Ti5Si3(s) + 24 SiH2Cl2(g) + 15/2 SiCl2* + 5 H* → 105/4 TiSi(s) + 21 SiHCl3(g) + 16 H2(g)", "steps": [{"step": "SiH2Cl2(g) → SiH2Cl2*", "times": "24", "rev-vdW-DF2": [-2.7, 0.0, 4.9, 4.9, 4.8], "r²SCAN+rVV10": [-2.83, 0.0, 4.9, 4.9, 4.8], "optB88-vdW": [-2.6, 0.0, 4.9, 4.9, 4.8], "RPBE": [-1.68, 0.0, 4.9, 4.9, 4.8]}, {"step": "SiH2Cl2* → SiHCl2* + H*", "times": "21", "rev-vdW-DF2": [-1.22, 0.4, 9.1, 9.7, 10.2], "r²SCAN+rVV10": [-1.27, 0.44, 8.5, 9.3, 9.8], "optB88-vdW": [-1.19, 0.41, 8.9, 9.6, 10.1], "RPBE": [-1.01, 0.44, 8.5, 9.3, 9.8], "bonds_at_the_saddle": "Si–H 2.19 Å", "log10_prefactor": 13.2}, {"step": "SiH2Cl2* → SiH2Cl* + Cl*, with no saddle by assumption", "times": "3", "note": "Many starts of SiH2Cl2* fell apart as they relaxed on the learned potential PET-MAD, so the simulation lets it split and rejoin with no saddle, beside any path that has one. DFT didn't test that.", "reaction_energy_eV": {"rev-vdW-DF2": -1.69, "r²SCAN+rVV10": -1.73, "optB88-vdW": -1.67, "RPBE": -1.35}}, {"step": "SiCl2* → SiCl* + Cl*", "times": "15/2", "rev-vdW-DF2": [-0.86, 0.64, 6.3, 7.5, 8.3], "r²SCAN+rVV10": [-0.87, 0.63, 6.3, 7.5, 8.3], "optB88-vdW": [-0.82, 0.59, 6.7, 7.8, 8.6], "RPBE": [-0.66, 0.44, 8.3, 9.1, 9.7], "bonds_at_the_saddle": "Si–Cl 3.13 Å", "log10_prefactor": 13.1}, {"step": "SiH2Cl* → SiHCl* + H*", "times": "3", "rev-vdW-DF2": [-0.84, 0.37, 9.3, 9.9, 10.4], "r²SCAN+rVV10": [-0.84, 0.53, 7.6, 8.6, 9.2], "optB88-vdW": [-0.83, 0.37, 9.3, 10.0, 10.4], "RPBE": [-0.76, 0.51, 7.8, 8.7, 9.4], "bonds_at_the_saddle": "Si–H 2.04 Å", "log10_prefactor": 13.2}, {"step": "SiHCl* → SiH* + Cl*", "times": "3", "note": "Its lowest proposed path only rose, with no saddle, so the barrier is a lower bound for that path.", "rev-vdW-DF2": [-1.1, 0.15, 11.4, 11.7, 11.9], "r²SCAN+rVV10": [-1.14, 0.19, 11.0, 11.3, 11.6], "optB88-vdW": [-1.07, 0.12, 11.7, 11.9, 12.1], "RPBE": [-0.89, 0.15, 11.4, 11.7, 11.9], "log10_prefactor": 13.0}, {"step": "SiCl* → Cl* + Si*", "times": "15/2", "rev-vdW-DF2": [-1.47, 0.06, 11.9, 12.0, 12.0], "r²SCAN+rVV10": [-1.6, 0.08, 11.6, 11.8, 11.9], "optB88-vdW": [-1.46, 0.03, 12.1, 12.2, 12.2], "RPBE": [-1.27, 0.06, 11.9, 12.0, 12.0], "bonds_at_the_saddle": "Si–Cl 2.59 Å", "log10_prefactor": 12.5}, {"step": "SiHCl2* + Cl* → SiHCl3*", "times": "21", "rev-vdW-DF2": [1.95, 2.0, -8.0, -4.2, -1.5], "r²SCAN+rVV10": [2.05, 2.16, -9.7, -5.6, -2.7], "optB88-vdW": [1.89, 1.91, -7.0, -3.4, -0.9], "RPBE": [1.64, 1.82, -6.0, -2.6, -0.2], "bonds_at_the_saddle": "Cl–Si 2.46 Å", "log10_prefactor": 13.4}, {"step": "SiHCl3* → SiHCl3(g)", "times": "21", "rev-vdW-DF2": [2.62, 2.62, -10.5, -5.7, -2.4], "r²SCAN+rVV10": [2.68, 2.68, -11.1, -6.3, -2.9], "optB88-vdW": [2.58, 2.58, -10.0, -5.3, -2.1], "RPBE": [1.41, 1.41, 2.5, 4.9, 6.6], "log10_prefactor": 17.3}, {"step": "SiH* → Si* + H*", "times": "3", "rev-vdW-DF2": [-0.9, 0.25, 10.6, 11.0, 11.3], "r²SCAN+rVV10": [-0.99, 0.23, 10.7, 11.1, 11.4], "optB88-vdW": [-0.88, 0.27, 10.3, 10.7, 11.1], "RPBE": [-0.83, 0.26, 10.5, 10.9, 11.2], "bonds_at_the_saddle": "Si–H 2.11 Å", "log10_prefactor": 13.2}, {"step": "2 H* → H2*", "times": "16", "rev-vdW-DF2": [2.3, 2.41, -12.1, -7.6, -4.4], "r²SCAN+rVV10": [2.49, 2.59, -14.1, -9.2, -5.8], "optB88-vdW": [2.28, 2.4, -12.1, -7.5, -4.4], "RPBE": [2.16, 2.29, -10.9, -6.5, -3.5], "bonds_at_the_saddle": "H–H 0.84 Å", "log10_prefactor": 13.6}, {"step": "H2* → H2(g)", "times": "16", "rev-vdW-DF2": [0.38, 0.38, 10.9, 11.4, 11.8], "r²SCAN+rVV10": [0.42, 0.42, 10.5, 11.1, 11.5], "optB88-vdW": [0.36, 0.36, 11.2, 11.7, 12.0], "RPBE": [0.17, 0.17, 13.0, 13.1, 13.1], "log10_prefactor": 14.8}, {"step": "Ti5Si3(s) + Si* → Ti5Si4(s)", "times": "21/4", "reaction_energy_eV": {"rev-vdW-DF2": -0.73, "r²SCAN+rVV10": -0.78, "optB88-vdW": -0.71, "RPBE": -0.79}}, {"step": "Ti5Si4(s) + Si* → 5 TiSi(s)", "times": "21/4", "reaction_energy_eV": {"rev-vdW-DF2": -0.3, "r²SCAN+rVV10": -0.42, "optB88-vdW": -0.22, "RPBE": -0.42}}]}]}, "competing_reactions": {"fastest_steps_of_each_reactant_and_ligand": {"Ti(CH3)Cl3*": [{"step": "Ti(CH3)Cl3* → Ti(CH3)Cl2* + Cl*, with no saddle by assumption", "note": "Many starts of Ti(CH3)Cl3* fell apart as they relaxed on the learned potential PET-MAD, so the simulation lets it split and rejoin with no saddle, beside any path that has one. DFT didn't test that.", "reaction_energy_eV": {"rev-vdW-DF2": -1.91, "r²SCAN+rVV10": -1.98, "optB88-vdW": -1.83, "RPBE": -1.64}}, {"step": "Ti(CH3)Cl3* → TiCl3* + CH3*", "rev-vdW-DF2": [-1.97, 0.21, 11.5, 11.8, 12.0], "r²SCAN+rVV10": [-2.03, 0.27, 10.9, 11.3, 11.6], "optB88-vdW": [-1.88, 0.24, 11.2, 11.6, 11.8], "RPBE": [-1.68, 0.58, 7.6, 8.6, 9.3], "bonds_at_the_saddle": "Ti–C 2.82 Å", "log10_prefactor": 13.7}, {"step": "Ti(CH3)Cl3* → Ti(CH3)Cl2* + Cl*", "rev-vdW-DF2": [-1.91, 0.13, 11.5, 11.7, 11.9], "r²SCAN+rVV10": [-1.98, 0.13, 11.4, 11.7, 11.8], "optB88-vdW": [-1.83, 0.13, 11.5, 11.7, 11.9], "RPBE": [-1.64, 0.17, 11.1, 11.4, 11.6], "bonds_at_the_saddle": "Ti–Cl 2.68 Å", "log10_prefactor": 12.8}, {"step": "Ti(CH3)Cl3* → Ti(CH3)Cl3(g)", "rev-vdW-DF2": [2.87, 2.87, -11.3, -6.2, -2.6], "r²SCAN+rVV10": [3.0, 3.0, -12.7, -7.4, -3.6], "optB88-vdW": [2.83, 2.83, -10.8, -5.8, -2.3], "RPBE": [1.39, 1.39, 4.5, 6.9, 8.5], "log10_prefactor": 19.1}], "SiH2Cl2*": [{"step": "SiH2Cl2* → SiH2Cl* + Cl*", "rev-vdW-DF2": [-1.69, 0.06, 12.3, 12.4, 12.5], "r²SCAN+rVV10": [-1.73, 0.09, 12.0, 12.1, 12.2], "optB88-vdW": [-1.67, 0.05, 12.4, 12.5, 12.6], "RPBE": [-1.35, 0.06, 12.3, 12.4, 12.4], "bonds_at_the_saddle": "Cl–Si 2.74 Å", "log10_prefactor": 12.9}, {"step": "SiH2Cl2* → SiHCl2* + H*", "values": "as above"}, {"step": "SiH2Cl2* → SiH2Cl2(g)", "rev-vdW-DF2": [2.7, 2.7, -10.9, -6.0, -2.6], "r²SCAN+rVV10": [2.83, 2.83, -12.4, -7.3, -3.7], "optB88-vdW": [2.6, 2.6, -9.9, -5.2, -1.9], "RPBE": [1.68, 1.68, -0.1, 2.9, 5.0], "log10_prefactor": 17.7}], "CH3*": [{"step": "CH3* → CH2* + H*", "rev-vdW-DF2": [-0.64, 1.09, 3.4, 5.2, 6.5], "r²SCAN+rVV10": [-0.66, 1.12, 3.1, 4.9, 6.2], "optB88-vdW": [-0.59, 1.14, 2.8, 4.7, 6.1], "RPBE": [-0.45, 1.13, 2.9, 4.8, 6.1], "bonds_at_the_saddle": "C–H 1.54 Å", "log10_prefactor": 14.8}, {"step": "CH3* → CH3(g)", "rev-vdW-DF2": [3.22, 3.22, -16.3, -10.5, -6.4], "r²SCAN+rVV10": [3.15, 3.15, -15.5, -9.9, -5.9], "optB88-vdW": [3.12, 3.12, -15.3, -9.7, -5.7], "RPBE": [2.5, 2.5, -8.7, -4.2, -1.1], "log10_prefactor": 17.8}]}, "the_precursor_alone": {"about": "One dose and purge of the precursor on the clean face at 400 °C, in rev-vdW-DF2's simulation.", "gases_given_off_less_taken_up_per_nm2": {"Ti(CH3)Cl3(g)": -32, "TiCl3(g)": 21, "CH3(g)": 16, "H2(g)": 14, "TiCl4(g)": 8.2, "C2H2(g)": 0.33, "C2H4(g)": 0.21}, "left_on_each_nm2": {"C2H2*": 6.5, "Ti*": 2.7, "H*": 2.2, "C*": 0.73, "C2*": 0.14}, "doubt": "For its gases to leave at 400 °C, the model's crowding has to weaken their binding: TiCl3's by at least 1.8 eV and C2H2's by at least 1.9 eV. On a real face they may stay, or react in another way.", "one_of_its_routes": "Ti(CH3)Cl3(g) → TiCl3(g) + CH3(g)", "steps": [{"step": "Ti(CH3)Cl3(g) → Ti(CH3)Cl3*", "values": "as above"}, {"step": "Ti(CH3)Cl3* → TiCl3* + CH3*", "values": "as above"}, {"step": "TiCl3* → TiCl3(g)", "rev-vdW-DF2": [4.34, 4.34, -27.5, -19.6, -14.1], "r²SCAN+rVV10": [4.35, 4.35, -27.6, -19.7, -14.2], "optB88-vdW": [4.25, 4.25, -26.5, -18.8, -13.4], "RPBE": [2.93, 2.93, -12.5, -7.3, -3.6], "log10_prefactor": 18.5}, {"step": "CH3* → CH3(g)", "values": "as above"}]}, "by_thermodynamics": {"about": "Each reactant's most favourable overall reaction by itself or with the film, whatever its rate, among the calculated solids and this network's gases, by rev-vdW-DF2's free energy at 300 °C.", "Ti(CH3)Cl3": {"reaction": "12/5 Ti5Si3(s) + Ti(CH3)Cl3(g) → 9/5 Ti5Si4(s) + 3/2 TiCl2(s) + 3/2 TiH2(s) + TiC(s)", "electronic energy, and free energy at 200, 300 and 400 °C with each gas at 1 bar, in eV": {"rev-vdW-DF2": [-3.57, -2.24, -1.94, -1.65], "r²SCAN+rVV10": [-3.65, -2.32, -2.02, -1.72], "optB88-vdW": [-3.82, -2.49, -2.19, -1.9], "RPBE": [-0.8, 0.52, 0.82, 1.12]}, "agreement": "The functionals disagree on the sign at 300 °C, where they differ by up to 3.01 eV, or 173% of its mean size."}, "SiH2Cl2": {"reaction": "13/5 Ti5Si3(s) + SiH2Cl2(g) → 11/5 Ti5Si4(s) + TiCl2(s) + TiH2(s)", "electronic energy, and free energy at 200, 300 and 400 °C with each gas at 1 bar, in eV": {"rev-vdW-DF2": [-3.36, -2.16, -1.93, -1.69], "r²SCAN+rVV10": [-3.45, -2.25, -2.01, -1.78], "optB88-vdW": [-3.49, -2.29, -2.06, -1.82], "RPBE": [-1.67, -0.47, -0.24, 0.0]}, "agreement": "The functionals agree on the sign at 300 °C, where they differ by up to 1.82 eV, or 117% of its mean size."}}, "decomposition_in_the_gas": {"method": "Single points in Gaussian bases in our DFT code, on PBE0-D3(BJ) structures, for the single steps that a search with the learned potential OrbMol-v2 found likeliest. Saddles have transition-state theory's rates, and bonds that break without one a ceiling, from rejoining at every collision. The rates are for 10 Pa of the vapour in 100 Pa of N2, and are forward ones alone, so less is lost where the products rejoin. Surfaces, chains and routes of several steps aren't counted, and can be far faster. Against 5 measured rates of silanes' and aluminium alkyls' eliminations at high pressure, the rates were off by a mean factor of 18.1 in ωB97M-V, 19.8 in PBE0-D3(BJ) and 86.0 in r²SCAN-D4. As free-energy barriers, in ωB97M-V, 8 differences between them of over 0.2 eV (0.68 on average) were 29% off, and 100% had the right sign. So ωB97M-V missed our pass mark (tenfold, with differences under 50% off and 85% right in sign). No transition metal's rate was checked, nor the slowing at low pressure. These rates aren't in the simulation.", "Ti(CH3)Cl3": {"fastest_at_400_°C": "Ti(CH3)Cl3 → TiCl3 + CH3", "log10 of a ceiling on the calculated channels' forward rate per second at 200, 300 and 400 °C": {"ωB97M-V": [-5.4, -1.9, 0.3], "PBE0-D3(BJ)": [-5.9, -2.3, 0.0], "r²SCAN-D4": [-7.2, -3.2, -0.7], "ωB97M(2)": [-7.0, -3.1, -0.6], "CCSD(T)": [-7.2, -3.2, -0.7]}}, "SiH2Cl2": {"fastest_at_400_°C": "SiH2Cl2 → SiHCl + HCl", "log10 of the calculated channels' forward rate per second at 200, 300 and 400 °C": {"ωB97M-V": [-18.9, -13.3, -9.4], "PBE0-D3(BJ)": [-17.4, -12.1, -8.4], "r²SCAN-D4": [-18.2, -12.7, -8.9], "ωB97M(2)": [-19.7, -14.0, -10.0], "CCSD(T)": [-19.3, -13.6, -9.7]}}}}, "simulated_growth": {"about": "Simulated every 25 °C. Growth is the metal's atoms a nm² in the last cycle, and counts from 0.15. It's unlimited, as in chemical vapour deposition, if it's over 30 or if a dose of the precursor by itself still deposits over a quarter as much after 200 to 1,900 s of it, on the shared steps, which lack any traps or routes that this cycle's add. That deposit may then still be changing, by tenfold or more. What one reactant deposits otherwise is named at about that share, and etching is a net loss of the metal. Such rates assume an endless supply of gas. Self-limited growth needn't be saturated, since the cycle may clear the residues that stop a reactant by itself. A window is where growth is self-limited, the metal's share of the deposit is within 9 at.% of the film's, the precursor doesn't go on depositing with its residues, and no foreign solid is named. One is named only if it's favoured at the end of every dose (in unlimited growth, of the precursor's), among the elements and the incomplete set of compounds, nearly all binary, that were calculated. The face also has to hold over one atom a nm² of each of its foreign elements, even if only in whole ligands, so a solid may be favoured within a window too. Of several, the one that gains most for each of its atoms is named, though another may be more stable. Where the cycles swing, and no solid passes that test in all of them, one that passes it in over half of them is named. All four functionals put every checked deposition from a halide, a carbonyl or RuO4 too far uphill, by about half of its enthalpy's mean size, so a lack of growth, or etching, may be false even where they agree.", "doubt": "Any metal from the precursor by itself grows at this compound face's rates, though it would soon cover the face, so such growth may be false. The precursor's carbon has no sink in the model's main runs, so any that stays shuts the face, and limits the growth by assumption. A lack of deposition by the precursor alone, or a window's upper end, is therefore no sign that it's stable. In the other limit, if its carbon can also become graphite with no barrier, which may be too easy, the precursor alone first goes on depositing at 425 °C in rev-vdW-DF2. Only bare C atoms and chains become graphite, so any other fragments can jam the face, and delay that by over 100 K. TiCl3 leaves as fast as its vapour pressure in the model allows at 200 °C in r²SCAN+rVV10. That rate is an upper bound, and the pressure can be several powers of ten off, so any etching, onset or end of growth there is unsure. Up to 400 °C the film is etched as TiCl4 in only some functionals (350 to 375 °C in rev-vdW-DF2; 300 to 400 °C in optB88-vdW; 150 to 400 °C in RPBE), so that may be their error. Near or below the simulated amounts of C*, DFT's layers rebuild the face or react, so their saturation is unsure, and a real face may go on reacting.", "rev-vdW-DF2": {"outcomes": {"50 to 325 °C": "no growth of Ti5Si3, with solid TiC favoured", "350 to 375 °C": "etching, with solid TiC favoured", "400 °C": "no growth of Ti5Si3, with solid TiC favoured", "425 to 500 °C": "etching, with solid TiC favoured", "525 to 550 °C": "etching, with solid TiC favoured; a dose converts or removes nearly all of the main solid within reach, so the amounts may depend on that assumed depth; the precursor by itself deposits more if its residues can form Ti2C", "575 to 650 °C": "etching, with solid C favoured; a dose converts or removes nearly all of the main solid within reach, so the amounts may depend on that assumed depth; the precursor by itself deposits more if its residues can form Ti2C"}, "°C": [100, 150, 200, 250, 300, 350, 400], "Ti in a cycle": [0, 0, 0, 0, -0.034, -1.4, -0.1], "Si in a cycle": [0, 0, 0, 0, -0.022, -0.81, -0.064], "Ti from the precursor alone, with no sink for its carbon": [0, 0, 0, 0, 0, 0, 0], "Ti from the precursor alone, if its residues can form solids, and its carbon graphite, with no barrier": [0, 0, 0, 0, 0, 0, 0.073], "still_changing_in_the_last_cycle": "300 and 375 to 425 °C", "C left in broken ligands by its first dose": [2.2, 2.2, 2.8, 8.7, 9.1, 9.7, 14], "at_400_°C_where_the_cycles_give_no_growth": {"left_on_each_nm2": {"C*": 6.7, "SiCl2*": 3.5, "H*": 2.1, "C2*": 0.84}}}, "r²SCAN+rVV10": {"°C": [100, 150, 200, 250, 300, 350, 400], "Ti in a cycle": [0, 0, 0, 0, 0, 0], "Si in a cycle": [0, 0, 0, 0, 0, 0], "Ti from the precursor alone, with no sink for its carbon": [0, 0, 0, 0, 0, 0, 0], "Ti from the precursor alone, if its residues can form solids, and its carbon graphite, with no barrier": [0, 0, 0, 0, 0, 0, 0.0063], "still_changing_in_the_last_cycle": "425 to 450 °C", "C left in broken ligands by its first dose": [2.2, 2.2, 2.3, 6.1, 9.0, 9.2, 9.8], "at_400_°C_where_the_cycles_give_no_growth": {"left_on_each_nm2": {"C2H2*": 7.2, "SiCl2*": 3.2, "H*": 2.2, "Si*": 0.91}}}, "optB88-vdW": {"outcomes": {"50 to 275 °C": "no growth of Ti5Si3, with solid TiC favoured", "300 to 325 °C": "etching, with solid TiC favoured", "350 °C": "etching, with solid TiC favoured; a dose converts or removes nearly all of the main solid within reach, so the amounts may depend on that assumed depth", "375 °C": "etching, with solid C favoured; a dose converts or removes nearly all of the main solid within reach, so the amounts may depend on that assumed depth; the precursor by itself deposits more if its residues can form Ti2C", "400 °C": "etching, with solid TiC favoured; the precursor by itself deposits more if its residues can form Ti2C", "425 to 475 °C": "etching, with solid TiC favoured; a dose converts or removes nearly all of the main solid within reach, so the amounts may depend on that assumed depth; the precursor by itself deposits more if its residues can form Ti8C5", "500 to 650 °C": "etching, with solid C favoured; a dose converts or removes nearly all of the main solid within reach, so the amounts may depend on that assumed depth; the precursor by itself deposits more if its residues can form Ti8C5"}, "°C": [100, 150, 200, 250, 300, 350, 400], "Ti in a cycle": [0, 0, 0, -0.02, -0.23, -9.4, -2.2], "Si in a cycle": [0, 0, 0, -0.012, -0.14, -5.6, -1.3], "Ti from the precursor alone, with no sink for its carbon": [0, 0, 0, 0, 0, 0, 0.015], "the same if its residues can form solids": [0, 0, 0, 0, 0, 0, 0.95], "Ti from the precursor alone, if its residues can form solids, and its carbon graphite, with no barrier": [0, 0, 0, 0, 0, 0, 0.93], "still_changing_in_the_last_cycle": "275 and 400 to 475 °C", "C left in broken ligands by its first dose": [2.2, 2.2, 2.8, 9.2, 9.1, 9.8, 13], "at_275_°C_where_the_cycles_give_no_growth": {"left_on_each_nm2": {"CH2*": 6.1, "H*": 3.9, "SiCl2*": 3.3, "C2H2*": 2.4}}}, "RPBE": {"outcomes": {"50 to 75 °C": "no growth of Ti5Si3, with solid TiCl3 favoured", "100 °C": "etching", "125 °C": "no growth of Ti5Si3", "150 to 175 °C": "etching", "200 to 300 °C": "etching; a dose converts or removes nearly all of the main solid within reach, so the amounts may depend on that assumed depth", "325 °C": "etching; a dose converts or removes nearly all of the main solid within reach, so the amounts may depend on that assumed depth; the precursor by itself deposits more if its residues can form Ti2C", "350 to 375 °C": "etching; a dose converts or removes nearly all of the main solid within reach, so the amounts may depend on that assumed depth; the precursor by itself deposits more if its residues can form Ti8C5", "400 °C": "etching; a dose converts or removes nearly all of the main solid within reach, so the amounts may depend on that assumed depth; the precursor by itself deposits more if its residues can form TiC", "425 to 650 °C": "etching; a dose converts or removes nearly all of the main solid within reach, so the amounts may depend on that assumed depth"}, "°C": [100, 150, 200, 250, 300, 350, 400], "Ti in a cycle": [-0.2, -0.31, -7.4, -9.4, -9.4, -9.4, -9.4], "Si in a cycle": [-0.12, -0.19, -4.4, -5.6, -5.6, -5.6, -5.6], "Ti from the precursor alone, with no sink for its carbon": [0, 0, 0, 0, 0.03, 0, 0], "the same if its residues can form solids": [0, 0, 0, 0, 0.038, 2.4, 7.6], "Ti from the precursor alone, if its residues can form solids, and its carbon graphite, with no barrier": [0, 0, 0, 0, 0.038, 2.4, 7.6], "C left in broken ligands by its first dose": [2.2, 2.4, 2.8, 5.1, 7.8, 4.4, 2.1], "at_125_°C_where_the_cycles_give_no_growth": {"left_on_each_nm2": {"CH2*": 9.2, "H*": 3.4, "SiCl2*": 2.8, "SiHCl2*": 0.6}}}, "rev-vdW-DF2, if every adsorbate crowds every other": {"50 to 275 °C": "no growth of Ti5Si3, with solid TiC favoured", "300 to 350 °C": "etching, with solid TiC favoured; a dose converts or removes nearly all of the main solid within reach, so the amounts may depend on that assumed depth", "375 to 400 °C": "etching, with solid C favoured; a dose converts or removes nearly all of the main solid within reach, so the amounts may depend on that assumed depth", "425 to 650 °C": "etching, with solid C favoured; a dose converts or removes nearly all of the main solid within reach, so the amounts may depend on that assumed depth; the precursor by itself deposits more if its residues can form Ti2C"}, "rev-vdW-DF2, if a metal atom can join or leave the film with one halogen, as at a kink": {"50 to 225 °C": "no growth of Ti5Si3, with solid TiC favoured", "250 to 325 °C": "etching, with solid TiC favoured", "350 °C": "etching, with solid C favoured; a dose converts or removes nearly all of the main solid within reach, so the amounts may depend on that assumed depth", "375 °C": "etching, with solid TiC favoured; a dose converts or removes nearly all of the main solid within reach, so the amounts may depend on that assumed depth", "400 to 500 °C": "etching, with solid TiC favoured", "525 °C": "etching, with solid TiC favoured; a dose converts or removes nearly all of the main solid within reach, so the amounts may depend on that assumed depth; the precursor by itself deposits more if its residues can form Ti2C", "550 to 650 °C": "etching, with solid C favoured; a dose converts or removes nearly all of the main solid within reach, so the amounts may depend on that assumed depth; the precursor by itself deposits more if its residues can form Ti2C"}}, "one_simulated_cycle": {"about": "Cycle 100 of rev-vdW-DF2's simulation at 400 °C, on each nm². Only the largest amounts are given.", "doses": [{"dose": "Ti(CH3)Cl3", "gases_given_off_less_taken_up": {"H2(g)": 0.11, "Ti(CH3)Cl3(g)": -0.11, "TiCl3(g)": 0.11, "C2H2(g)": 0.046}, "left_after_its_purge": {"C*": 6.7, "SiCl2*": 3.5, "H*": 2.1, "C2*": 0.84, "SiCl3*": 0.14, "Si*": 0.084}, "change_in_solids": {"TiSi(s)": -0.095, "Ti5Si4(s)": 0.04, "Ti5Si3(s)": -0.021}}, {"dose": "SiH2Cl2", "gases_given_off_less_taken_up": {"SiH2Cl2(g)": -29000, "SiH3Cl(g)": 13000, "SiHCl3(g)": 13000, "SiCl2(g)": 3000, "H2(g)": 3000, "SiH4(g)": 0.15, "TiCl4(g)": 0.1}, "left_after_its_purge": {"C*": 6.7, "SiCl2*": 3.5, "H*": 2.1, "C2*": 0.84, "SiCl3*": 0.14, "Si*": 0.086}, "change_in_solids": {"TiSi(s)": 0.086, "Ti5Si4(s)": -0.038}}]}, "simulated_window_up_to_400_°C": {"rev-vdW-DF2": "none", "r²SCAN+rVV10": "none", "optB88-vdW": "none", "RPBE": "none", "agreement": "No functional has one.", "rev-vdW-DF2, if every adsorbate crowds every other": "none", "rev-vdW-DF2, if a metal atom can join or leave the film with one halogen, as at a kink": "none"}}